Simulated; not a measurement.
{"formula": "C9H11Cl2NO2", "space_group": "C2/m", "property": "orbital make-up of the electronic states", "method": {"name": "r²SCAN+rVV10, with Löwdin's projections of the states", "program": "our DFT code", "known_error": "In our tests on 61 crystals, our DFT code and VASP agreed within 0.05 eV on a centre and 1 point on a share nine times in ten, but another choice of orbitals often changes a share by 10 to 60% of itself, and typically moves a centre by 0.1 eV, or by 0.3 for an early metal's d and 0.7 for a metal's p."}, "notes": ["Our DFT code projects the states on free atoms' orbitals, made orthogonal by Löwdin's method, and our own script averages over energy, so counts and shares are approximate.", "A shell's centre is the mean energy of the middle 80% of its filled states, over all its element's atoms, and its marks are the means around their 10% and 90% points. Its count includes its share of the bonds, so a formally empty shell has one too.", "Energies are from the valence-band top, and states are counted down to −12 eV. A shell may have gaps between its marks, so its centre is a mean and needn't be a level. Weight in a distant band can pull a mark far out, and the centre too.", "The shares of the highest filled and the lowest empty state are means over any states that are degenerate with them. Those within 0.3 eV can differ, since a flatter band nearby can outweigh that state.", "The rest of the states lies in shells that aren't named, such as most elements' outer s, or in no orbital, as between the atoms.", "The remaining notes are on the crystal's structure and ground state.", "In a crystal of molecules, the gap in r²SCAN+rVV10 was typically 35 to 45% narrower than by G₀W₀ in our tests."], "caution": "Some of these results are doubtful; see the notes after them.", "structure": {"cell": {"a": 12.607, "b": 8.686, "c": 8.846, "beta": 106.62}, "sites": [["C", "4i", 0.1622, 0, 0.0403], ["C", "4i", 0.2093, 0, 0.3203], ["C", "4i", 0.2884, 0, 0.0892], ["C", "8j", 0.0412, 0.3629, 0.7526], ["C", "8j", 0.1673, 0.3575, 0.807], ["C", "8j", 0.2187, 0.3572, 0.6672], ["H", "4i", 0.0412, 0, 0.1544], ["H", "8j", 0.0091, 0.3498, 0.8547], ["H", "8j", 0.0098, 0.2678, 0.6712], ["H", "8j", 0.1536, 0.3611, 0.5551], ["H", "8j", 0.1916, 0.2529, 0.8762], ["H", "8j", 0.2314, 0.246, 0.3291], ["O", "4i", 0.1029, 0, 0.9025], ["O", "4i", 0.5, 0, 0.3316], ["N", "4i", 0.1254, 0, 0.168], ["Cl", "4i", 0.1383, 0, 0.4704], ["Cl", "4i", 0.333, 0, 0.914]], "relaxed_in": "r²SCAN+rVV10", "starting_structure": "a measured one from the Crystallography Open Database"}, "values": {"filled_shells": {"C 2p": {"electrons_per_atom": 2.7, "centre_eV": -4.95, "lower_mark_eV": -9.1, "upper_mark_eV": -1.8}, "H 1s": {"electrons_per_atom": 0.7, "centre_eV": -5.0, "lower_mark_eV": -9.6, "upper_mark_eV": -1.6}, "O 2p": {"electrons_per_atom": 4.5, "centre_eV": -3.01, "lower_mark_eV": -6.9, "upper_mark_eV": -0.2}, "N 2p": {"electrons_per_atom": 3.8, "centre_eV": -5.28, "lower_mark_eV": -10.2, "upper_mark_eV": -0.6}, "Cl 3p": {"electrons_per_atom": 5.1, "centre_eV": -2.46, "lower_mark_eV": -5.8, "upper_mark_eV": -1.3}}, "shares_within_0.3_eV_of_the_valence_band_top_percent": {"O 2p": 58, "C 2p": 22, "H 1s": 10, "Cl 3p": 5, "N 2p": 1, "the rest": 3}, "shares_within_0.3_eV_of_the_conduction_band_bottom_percent": {"C 2p": 42, "Cl 3p": 13, "O 2p": 11, "N 2p": 8, "H 1s": 5, "the rest": 22}, "shares_of_the_highest_filled_state_percent": {"O 2p": 62, "C 2p": 21, "H 1s": 10, "Cl 3p": 3, "N 2p": 2, "the rest": 3}, "shares_of_the_lowest_empty_state_percent": {"C 2p": 48, "O 2p": 17, "N 2p": 12, "H 1s": 4, "Cl 3p": 3, "the rest": 16}}, "ground_state": {"method": "r²SCAN+rVV10", "program": "our DFT code", "energy_above_hull_meV_per_atom": 238, "magnetic_order": "none"}, "notes_on_the_results": {"notes": ["What a shell has below the lowest energy that is counted, as in the 2s bands of N, O and F, is left out, so its count can be short. That limit may run through a band here, so the marks and centres of N 2p may depend on it.", "The remaining notes are on the crystal's structure and ground state.", "Its volume ends 8% smaller and its cell's c ends 7% shorter than in the measured structure from which it began. The calculation leaves out thermal and zero-point expansion."]}, "run_times": {"this_property": ["Our DFT code, r²SCAN+rVV10 single point with density of states (50 atoms, 48 k-points, 448-point k-mesh for the density of states): 62 s on 16 vCPUs (AMD EPYC)."]}}